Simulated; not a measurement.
{"formula": "BaYAgTe3", "space_group": "C2/m", "property": "spin–orbit splittings at the band edges", "method": {"name": "r²SCAN with spin–orbit coupling", "program": "dft", "known_error": "In our tests on 11 semiconductors with no atom heavier than tellurium, r²SCAN's split-off energies were typically 5% under the measured ones (in Carrier and Wei, arXiv:cond-mat/0403409), while its gaps are usually too narrow, and its spin splittings have had only one test against measurement (Sakano et al., arXiv:1205.3005)."}, "notes": ["The bands, and so the gap, were made self-consistent with spin–orbit coupling, with no atom moved.", "The crystal has an inversion, which with time reversal keeps every level twofold, so no band's spins are split.", "Coordinates of k are in the reciprocal axes of the conventional cell.", "The remaining notes are on the crystal's structure and ground state.", "r²SCAN+rVV10 puts Cu's and Ag's filled d levels too high, so such a compound's gap is typically 0.6 to 1.1 eV too narrow, and can close.", "With spin–orbit coupling a gap in r²SCAN+rVV10 is usually too narrow, so it needn't be nearer the real one than the gap without."], "caution": "Some of these results are doubtful; see the notes after them.", "values": {"r²SCAN_gap_without_the_coupling_eV": 0.84, "r²SCAN_gap_with_the_coupling_eV": 0.7, "valence_top_at": "Γ", "conduction_bottom_at": "zone-boundary point k = (1, 0, 0)", "valence_spin_splitting_meV": 0, "valence_spin_splitting_coefficient_α_eV_Å": 0, "conduction_spin_splitting_meV": 0, "conduction_spin_splitting_coefficient_α_eV_Å": 0}, "structure": {"cell": {"a": 19.639, "b": 4.495, "c": 9.205, "beta": 102.44}, "sites": [["Ag", "4i", 0.0333, 0, 0.7091], ["Ba", "4i", 0.3682, 0, 0.9298], ["Y", "4i", 0.3359, 0, 0.416], ["Te", "2a", 0, 0, 0], ["Te", "2d", 0, 0.5, 0.5], ["Te", "4i", 0.1736, 0, 0.3632], ["Te", "4i", 0.1809, 0, 0.8175]], "relaxed_in": "r²SCAN+rVV10", "starting_structure": "a calculated one from the Open Quantum Materials Database"}, "ground_state": {"method": "r²SCAN+rVV10", "program": "dft", "energy_above_hull_meV_per_atom": 62, "magnetic_order": "none"}, "notes_on_the_results": {"notes": ["Without the coupling, the valence edge at Γ has three levels within 416 meV. With it, the second pair of levels there lies 216 meV lower than the first, and the third 684 meV lower. The closest fit to one threefold level has a split-off energy of 494 meV. That doesn't count as a value, since levels so far apart may be unrelated, and fit by chance.", "Without the coupling, the conduction edge isn't a threefold level that lies clear of the other bands, so it gets no split-off energy.", "The remaining notes are on the crystal's structure and ground state.", "The crystal lies 62 meV per atom above another structure of this formula, a measured one (COD 1509226) in space group Cmcm."]}, "run_times": {"this_property": ["r²SCAN single point, 2 runs (12 atoms): 13 s (24 k-points) and 34 s (108 k-points) on 4 vCPUs (Intel Xeon).", "r²SCAN single point with band energies (12 atoms, 80 k-points, bands at 103 k-points): 23 s on 16 vCPUs (Intel Xeon).", "r²SCAN single point with band energies (12 atoms, 80 k-points, bands at 10 k-points): 30 s on 4 vCPUs (Intel Xeon).", "r²SCAN+SOC single point with band energies (12 atoms, 36 k-points, with a search for the band edges over many further k-points): 37 s on 16 vCPUs (Intel Xeon).", "Together these used 21 vCPU-minutes."]}}